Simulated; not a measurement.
{"formula": "Co3Mn3Sb2O16", "space_group": "P1", "property": "band gap", "method": {"name": "HSE06, without phonons or spin–orbit coupling, but for the values that name the coupling", "program": "dft", "known_error": "In our tests on 44 magnetic insulators of 3d metals, HSE06 missed the measured gap, mostly an edge of absorption, by 0.7 eV on average, and was usually too wide."}, "notes": ["Whether the gap is direct is judged in the zone of the magnetic cell, which is twice as large as the crystal's primitive cell and folds its bands.", "Excitations within a partly filled d shell can absorb light far below this gap.", "That is with the moments along c, and is only an estimate, since a magnet's band edges may be other states in the two methods.", "The remaining notes are on the crystal's structure and ground state.", "r²SCAN+U can choose the wrong magnetic order, or give one to a crystal that really has none."], "structure": {"cell": {"a": 5.662, "b": 5.669, "c": 9.088, "alpha": 89.96, "beta": 89.72, "gamma": 60.03}, "sites": [["Co", "1a", 0, 0, 0], ["Co", "1a", -0.0006, 0.4942, 0.0007], ["Co", "1a", 0.1709, 0.6641, 0.5003], ["Mn", "1a", 0.496, 1, -0.0013], ["Mn", "1a", 0.6647, 0.6655, 0.4987], ["Mn", "1a", 0.6654, 0.1685, 0.4985], ["Sb", "1a", 0.157, 0.1718, 0.7234], ["Sb", "1a", 0.4906, 0.5062, 0.2206], ["O", "1a", 0.147, 0.6762, 0.1138], ["O", "1a", 0.1626, 0.1612, 0.103], ["O", "1a", 0.3139, 0.8628, 0.8781], ["O", "1a", 0.316, 0.3124, 0.8771], ["O", "1a", 0.3511, 0.3487, 0.3768], ["O", "1a", 0.3507, 0.8003, 0.3778], ["O", "1a", 0.502, 0.9978, 0.6118], ["O", "1a", 0.503, 0.4977, 0.6046], ["O", "1a", 0.6665, 0.6738, 0.1129], ["O", "1a", 0.6668, 0.1586, 0.1116], ["O", "1a", 0.7995, 0.35, 0.376], ["O", "1a", 0.8324, 0.8335, 0.3994], ["O", "1a", 0.8349, 0.8343, 0.9021], ["O", "1a", 0.862, 0.3124, 0.8812], ["O", "1a", 0.9893, 0.5126, 0.6142], ["O", "1a", 0.991, 0.9972, 0.6131]], "relaxed_in": "r²SCAN+U (U = 2.3 eV on Co and 1.7 eV on Mn)", "starting_structure": "a calculated one from the Materials Project"}, "values": {"band_gap_eV": 2.58, "gap_type": "indirect", "least_direct_gap_eV": 2.64, "band_gap_with_spin_orbit_eV": 2.56, "sizes_of_the_largest_moments_within_atomic_spheres_μB": {"Mn": 2.64, "Co": 1.03}}, "ground_state": {"method": "r²SCAN+U", "program": "dft", "energy_above_hull_meV_per_atom": 85, "band_gap_eV": 1.48, "band_gap_with_spin_orbit_eV": 1.45, "magnetic_order": "antiferromagnetic"}, "notes_on_the_results": {"notes": ["The gap with spin–orbit coupling is HSE06's, less the 0.02 eV that the coupling takes from the gap in r²SCAN+U on this structure.", "The remaining notes are on the crystal's structure and ground state.", "The crystal's structure is within 0.1 Å of space group Cm."]}, "run_times": {"this_property": ["HSE06 single point with band energies (48 atoms, 18 k-points, bands at 8 k-points, spin-polarised): 3.9 min on 32 vCPUs (AMD EPYC)."]}}